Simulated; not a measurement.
{"material": "amorphous Ti₀.₉Sn₀.₁O₁.₇₁N₀.₁₉ on GaN", "family": "amorphous insulators on GaN and silicon carbide", "design": {"channel": "GaN", "host": "Ti", "guest": "Sn", "share": 0.1, "nitrogen": 0.1}, "what": "one periodic stack of amorphous Ti₀.₉Sn₀.₁O₁.₇₁N₀.₁₉ and GaN(0001), with two interfaces", "formula": "Ga120Sn4Ti35H18N128O75", "method": "Quenched from the melt with the learned potential PET-MAD, and partly relaxed in r²SCAN with the channel's inner planes held. The barriers use this stack's line-up, HSE06 edges for the channel, and dielectric-dependent PBE0 edges for the vibrating glass. The channel is two mirrored halves, whose backs are capped with hydrogen and face each other across a gap.", "check_against_measurements": {"summary": "Barriers for holes were compared with 18 photoemission values from three groups, mostly of simple oxides on GaN. A change of insulator within one group's values was 0.63 eV off, against 1.03 eV for predicting no change, but among the metal oxides alone it was hardly better than predicting no change. Barriers for electrons failed the same check (1.6 eV off, no better than no change), and oxynitrides, the interface's own dipole and the other properties are unchecked.", "properties": {"barrier for holes": {"bar": "missed, with an error in a change of 0.63 eV, where 0.5 was allowed and predicting no change gives 1.03", "least_change_taken_as_resolved": "0.65 eV"}}, "failed": {"barrier for electrons": "an error in a change of 1.63 eV, against a bar of 0.50 and 1.60 for predicting no change"}}, "known_limit": "Against 12 measured cases on GaN and SiC, ten of this method's conduction edges were within about 0.8 eV, as often high as low. MgO's was about 3 eV too low, and that of an oxide of Al and Ti 1.5 eV too high. So a change in the barrier for electrons between insulators was no better than predicting none.", "caveats": ["By our own rule, a cell is partly crystallised if its cations' strongest Bragg peak is over half a perfect crystal's. Glassy ones have 0.15 to 0.4 of it, and some lie between.", "The hybrid's gaps of these glasses can miss those of real films by about 2 eV either way. Silica's is 9.9 eV against a measured 8.9 (Afanas'ev and Stesmans, 2000), and MgO's barriers on GaN are 2.3 eV for holes and 0.1 for electrons, against a measured 1.2 and 2.8 (Supardan and colleagues, 2019)."], "against_photoemission": "This very pair wasn't compared. In the check's TiO₂ on GaN, the insulator's conduction edge over the channel's valence edge is 0.53 eV above one group's measured value, and the barrier for holes is 0.34 eV above one group's measured value. Nitrogen moves the valence edge, and this design may miss by another amount.", "quench_ps": 13.8, "partly_crystallised": false, "strongest_bragg_peak_of_the_cations": 0.269, "barriers_ev": {"electrons": 0.438, "holes": 0.215}, "r2scan_gap_at_one_k_point_ev": 1.405, "largest_force_left_ev_angstrom": 0.125, "structure_from_learned_potential": {"lattice_angstrom": [[9.567, 5.524, 0.0], [-9.567, 5.524, 0.0], [0.0, 0.0, 45.977]], "sites_fractional": [["Ga", 0.0054, 0.5027, 0.6117], ["Ga", 0.1669, 0.8359, 0.6097], ["Ga", 0.0013, 0.9995, 0.6111], ["Ga", 0.1662, 0.3319, 0.608], ["Ga", 0.3354, 0.6704, 0.6093], ["Ga", 0.332, 0.1672, 0.6108], ["Ga", 0.4996, 0.5001, 0.6101], ["Ga", 0.6636, 0.8325, 0.6096], ["Ga", 0.4995, 0.0038, 0.6088], ["Ga", 0.6647, 0.3335, 0.6107], ["Ga", 0.829, 0.6635, 0.6107], ["Ga", 0.8362, 0.1725, 0.6092], ["N", 0.1673, 0.6691, 0.5964], ["N", 0.3312, 0.0014, 0.5957], ["N", 0.1652, 0.1648, 0.5956], ["N", 0.3341, 0.5025, 0.5965], ["N", 0.4994, 0.8372, 0.5955], ["N", 0.4988, 0.3335, 0.5959], ["N", 0.6647, 0.6665, 0.5959], ["N", 0.834, 0.0014, 0.5978], ["N", 0.6686, 0.1697, 0.596], ["N", 0.8361, 0.4984, 0.5976], ["N", 0.9964, 0.8299, 0.5969], ["N", 0.0033, 0.3383, 0.5952], ["Ga", 0.1663, 0.6667, 0.5539], ["Ga", 0.3329, 0.0003, 0.5536], ["Ga", 0.1666, 0.1659, 0.5536], ["Ga", 0.3339, 0.5005, 0.5537], ["Ga", 0.4999, 0.834, 0.5534], ["Ga", 0.4997, 0.3331, 0.5539], ["Ga", 0.6663, 0.6663, 0.5537], ["Ga", 0.8339, 0.0002, 0.5544], ["Ga", 0.6671, 0.1675, 0.5537], ["Ga", 0.834, 0.4995, 0.5545], ["Ga", 0.9993, 0.8327, 0.5542], ["Ga", 0.0005, 0.3347, 0.5534], ["N", 0.0, 0.5, 0.5398], ["N", 0.1667, 0.8333, 0.5398], ["N", 0.0, 0.0, 0.5398], ["N", 0.1667, 0.3333, 0.5398], ["N", 0.3333, 0.6667, 0.5398], ["N", 0.3333, 0.1667, 0.5398], ["N", 0.5, 0.5, 0.5398], ["N", 0.6667, 0.8333, 0.5398], ["N", 0.5, 0.0, 0.5398], ["N", 0.6667, 0.3333, 0.5398], ["N", 0.8333, 0.6667, 0.5398], ["N", 0.8333, 0.1667, 0.5398], ["Ga", 0.0, 0.5, 0.4973], ["Ga", 0.1667, 0.8333, 0.4973], ["Ga", 0.0, 0.0, 0.4973], ["Ga", 0.1667, 0.3333, 0.4973], ["Ga", 0.3333, 0.6667, 0.4973], ["Ga", 0.3333, 0.1667, 0.4973], ["Ga", 0.5, 0.5, 0.4973], ["Ga", 0.6667, 0.8333, 0.4973], ["Ga", 0.5, 0.0, 0.4973], ["Ga", 0.6667, 0.3333, 0.4973], ["Ga", 0.8333, 0.6667, 0.4973], ["Ga", 0.8333, 0.1667, 0.4973], ["N", 0.1667, 0.6667, 0.4834], ["N", 0.3333, 1.0, 0.4834], ["N", 0.1667, 0.1667, 0.4834], ["N", 0.3333, 0.5, 0.4834], ["N", 0.5, 0.8333, 0.4834], ["N", 0.5, 0.3333, 0.4834], ["N", 0.6667, 0.6667, 0.4834], ["N", 0.8333, 1.0, 0.4834], ["N", 0.6667, 0.1667, 0.4834], ["N", 0.8333, 0.5, 0.4834], ["N", 0.0, 0.8333, 0.4834], ["N", 1.0, 0.3333, 0.4834], ["Ga", 0.1667, 0.6667, 0.4408], ["Ga", 0.3333, 1.0, 0.4408], ["Ga", 0.1667, 0.1667, 0.4408], ["Ga", 0.3333, 0.5, 0.4408], ["Ga", 0.5, 0.8333, 0.4408], ["Ga", 0.5, 0.3333, 0.4408], ["Ga", 0.6667, 0.6667, 0.4408], ["Ga", 0.8333, 1.0, 0.4408], ["Ga", 0.6667, 0.1667, 0.4408], ["Ga", 0.8333, 0.5, 0.4408], ["Ga", 0.0, 0.8333, 0.4408], ["Ga", 1.0, 0.3333, 0.4408], ["N", 0.0, 0.5, 0.4269], ["N", 0.1667, 0.8333, 0.4269], ["N", 0.0, 0.0, 0.4269], ["N", 0.1667, 0.3333, 0.4269], ["N", 0.3333, 0.6667, 0.4269], ["N", 0.3333, 0.1667, 0.4269], ["N", 0.5, 0.5, 0.4269], ["N", 0.6667, 0.8333, 0.4269], ["N", 0.5, 0.0, 0.4269], ["N", 0.6667, 0.3333, 0.4269], ["N", 0.8333, 0.6667, 0.4269], ["N", 0.8333, 0.1667, 0.4269], ["Ga", 0.0, 0.5, 0.3843], ["Ga", 0.1667, 0.8333, 0.3843], ["Ga", 0.0, 0.0, 0.3843], ["Ga", 0.1667, 0.3333, 0.3843], ["Ga", 0.3333, 0.6667, 0.3843], ["Ga", 0.3333, 0.1667, 0.3843], ["Ga", 0.5, 0.5, 0.3843], ["Ga", 0.6667, 0.8333, 0.3843], ["Ga", 0.5, 0.0, 0.3843], ["Ga", 0.6667, 0.3333, 0.3843], ["Ga", 0.8333, 0.6667, 0.3843], ["Ga", 0.8333, 0.1667, 0.3843], ["N", 0.1667, 0.6667, 0.3704], ["N", 0.3333, 1.0, 0.3704], ["N", 0.1667, 0.1667, 0.3704], ["N", 0.3333, 0.5, 0.3704], ["N", 0.5, 0.8333, 0.3704], ["N", 0.5, 0.3333, 0.3704], ["N", 0.6667, 0.6667, 0.3704], ["N", 0.8333, 1.0, 0.3704], ["N", 0.6667, 0.1667, 0.3704], ["N", 0.8333, 0.5, 0.3704], ["N", 0.0, 0.8333, 0.3704], ["N", 1.0, 0.3333, 0.3704], ["H", 0.3333, 1.0, 0.3482], ["H", 0.1667, 0.1667, 0.3482], ["H", 0.3333, 0.5, 0.3482], ["H", 0.5, 0.8333, 0.3482], ["H", 0.6667, 0.6667, 0.3482], ["H", 0.6667, 0.1667, 0.3482], ["H", 0.8333, 0.5, 0.3482], ["H", 0.0, 0.8333, 0.3482], ["H", 1.0, 0.3333, 0.3482], ["Ga", 0.999, 0.5063, 0.9992], ["Ga", 0.1699, 0.8383, 0.9993], ["Ga", 0.9963, 0.0015, 0.9987], ["Ga", 0.1632, 0.3342, 0.0016], ["Ga", 0.3364, 0.668, 0.9995], ["Ga", 0.3306, 0.1667, 0.9983], ["Ga", 0.4979, 0.4983, 0.0021], ["Ga", 0.6663, 0.836, 0.0009], ["Ga", 0.4975, 0.0045, 0.0006], ["Ga", 0.6691, 0.3377, 0.0001], ["Ga", 0.8313, 0.6664, 0.002], ["Ga", 0.831, 0.1683, 0.0017], ["N", 0.1697, 0.6701, 0.0127], ["N", 0.3326, 0.0049, 0.0147], ["N", 0.1638, 0.1665, 0.0134], ["N", 0.331, 0.4996, 0.0147], ["N", 0.4998, 0.8379, 0.0136], ["N", 0.4992, 0.332, 0.0135], ["N", 0.6636, 0.6674, 0.0144], ["N", 0.8314, 0.0015, 0.0144], ["N", 0.6656, 0.1694, 0.0143], ["N", 0.8334, 0.5011, 0.0154], ["N", 0.0002, 0.8362, 0.0127], ["N", 0.9984, 0.3372, 0.0136], ["Ga", 0.1672, 0.6672, 0.0558], ["Ga", 0.3333, 0.0009, 0.0566], ["Ga", 0.1666, 0.1662, 0.0561], ["Ga", 0.3329, 0.5002, 0.0569], ["Ga", 0.4999, 0.8341, 0.0564], ["Ga", 0.4998, 0.3322, 0.0563], ["Ga", 0.6664, 0.6668, 0.0569], ["Ga", 0.8335, 0.0001, 0.0567], ["Ga", 0.6664, 0.1671, 0.0567], ["Ga", 0.8334, 0.4995, 0.057], ["Ga", 0.0008, 0.8343, 0.056], ["Ga", 0.9998, 0.3343, 0.0565], ["N", 0.0, 0.5, 0.0704], ["N", 0.1667, 0.8333, 0.0704], ["N", 0.0, 0.0, 0.0704], ["N", 0.1667, 0.3333, 0.0704], ["N", 0.3333, 0.6667, 0.0704], ["N", 0.3333, 0.1667, 0.0704], ["N", 0.5, 0.5, 0.0704], ["N", 0.6667, 0.8333, 0.0704], ["N", 0.5, 0.0, 0.0704], ["N", 0.6667, 0.3333, 0.0704], ["N", 0.8333, 0.6667, 0.0704], ["N", 0.8333, 0.1667, 0.0704], ["Ga", 0.0, 0.5, 0.113], ["Ga", 0.1667, 0.8333, 0.113], ["Ga", 0.0, 0.0, 0.113], ["Ga", 0.1667, 0.3333, 0.113], ["Ga", 0.3333, 0.6667, 0.113], ["Ga", 0.3333, 0.1667, 0.113], ["Ga", 0.5, 0.5, 0.113], ["Ga", 0.6667, 0.8333, 0.113], ["Ga", 0.5, 0.0, 0.113], ["Ga", 0.6667, 0.3333, 0.113], ["Ga", 0.8333, 0.6667, 0.113], ["Ga", 0.8333, 0.1667, 0.113], ["N", 0.1667, 0.6667, 0.1269], ["N", 0.3333, 1.0, 0.1269], ["N", 0.1667, 0.1667, 0.1269], ["N", 0.3333, 0.5, 0.1269], ["N", 0.5, 0.8333, 0.1269], ["N", 0.5, 0.3333, 0.1269], ["N", 0.6667, 0.6667, 0.1269], ["N", 0.8333, 1.0, 0.1269], ["N", 0.6667, 0.1667, 0.1269], ["N", 0.8333, 0.5, 0.1269], ["N", 0.0, 0.8333, 0.1269], ["N", 1.0, 0.3333, 0.1269], ["Ga", 0.1667, 0.6667, 0.1695], ["Ga", 0.3333, 1.0, 0.1695], ["Ga", 0.1667, 0.1667, 0.1695], ["Ga", 0.3333, 0.5, 0.1695], ["Ga", 0.5, 0.8333, 0.1695], ["Ga", 0.5, 0.3333, 0.1695], ["Ga", 0.6667, 0.6667, 0.1695], ["Ga", 0.8333, 1.0, 0.1695], ["Ga", 0.6667, 0.1667, 0.1695], ["Ga", 0.8333, 0.5, 0.1695], ["Ga", 0.0, 0.8333, 0.1695], ["Ga", 1.0, 0.3333, 0.1695], ["N", 0.0, 0.5, 0.1834], ["N", 0.1667, 0.8333, 0.1834], ["N", 0.0, 0.0, 0.1834], ["N", 0.1667, 0.3333, 0.1834], ["N", 0.3333, 0.6667, 0.1834], ["N", 0.3333, 0.1667, 0.1834], ["N", 0.5, 0.5, 0.1834], ["N", 0.6667, 0.8333, 0.1834], ["N", 0.5, 0.0, 0.1834], ["N", 0.6667, 0.3333, 0.1834], ["N", 0.8333, 0.6667, 0.1834], ["N", 0.8333, 0.1667, 0.1834], ["Ga", 0.0, 0.5, 0.226], ["Ga", 0.1667, 0.8333, 0.226], ["Ga", 0.0, 0.0, 0.226], ["Ga", 0.1667, 0.3333, 0.226], ["Ga", 0.3333, 0.6667, 0.226], ["Ga", 0.3333, 0.1667, 0.226], ["Ga", 0.5, 0.5, 0.226], ["Ga", 0.6667, 0.8333, 0.226], ["Ga", 0.5, 0.0, 0.226], ["Ga", 0.6667, 0.3333, 0.226], ["Ga", 0.8333, 0.6667, 0.226], ["Ga", 0.8333, 0.1667, 0.226], ["N", 0.1667, 0.6667, 0.2399], ["N", 0.3333, 1.0, 0.2399], ["N", 0.1667, 0.1667, 0.2399], ["N", 0.3333, 0.5, 0.2399], ["N", 0.5, 0.8333, 0.2399], ["N", 0.5, 0.3333, 0.2399], ["N", 0.6667, 0.6667, 0.2399], ["N", 0.8333, 1.0, 0.2399], ["N", 0.6667, 0.1667, 0.2399], ["N", 0.8333, 0.5, 0.2399], ["N", 0.0, 0.8333, 0.2399], ["N", 1.0, 0.3333, 0.2399], ["H", 0.3333, 1.0, 0.2621], ["H", 0.1667, 0.1667, 0.2621], ["H", 0.3333, 0.5, 0.2621], ["H", 0.5, 0.8333, 0.2621], ["H", 0.6667, 0.6667, 0.2621], ["H", 0.6667, 0.1667, 0.2621], ["H", 0.8333, 0.5, 0.2621], ["H", 0.0, 0.8333, 0.2621], ["H", 1.0, 0.3333, 0.2621], ["N", 0.4634, 0.334, 0.6988], ["Ti", 0.4296, 0.9768, 0.7235], ["O", 0.1424, 0.4187, 0.7496], ["O", 0.5239, 0.1616, 0.9116], ["O", 0.1688, 0.754, 0.8543], ["O", 0.2422, 0.957, 0.9038], ["O", 0.6907, 0.1821, 0.804], ["O", 0.0896, 0.8439, 0.7035], ["O", 0.8725, 0.2276, 0.6478], ["O", 0.5099, 0.8961, 0.8623], ["O", 0.564, 0.8664, 0.8075], ["O", 0.4778, 0.4856, 0.9606], ["O", 0.9388, 0.1048, 0.7485], ["Ti", 0.6482, 0.238, 0.8799], ["O", 0.7416, 0.8543, 0.7509], ["Ti", 0.9184, 0.2679, 0.8751], ["O", 0.9969, 0.9356, 0.8689], ["O", 0.3361, 0.6921, 0.65], ["Ti", 0.8306, 0.5135, 0.8408], ["O", 0.6489, 0.3703, 0.7583], ["O", 0.2098, 0.8772, 0.9605], ["Ti", 0.3184, 0.3329, 0.9434], ["O", 0.4233, 0.993, 0.8022], ["O", 0.4993, 0.0408, 0.9607], ["Ti", 0.02, 0.3367, 0.6685], ["Ti", 0.5864, 0.4657, 0.7904], ["Ti", 0.3285, 0.3247, 0.6717], ["O", 0.6007, 0.1199, 0.7032], ["O", 0.6307, 0.3283, 0.6508], ["O", 0.8756, 0.6768, 0.8571], ["O", 0.6671, 0.7675, 0.8607], ["Ti", 0.7764, 0.7219, 0.8895], ["Ti", 0.9047, 0.9394, 0.7743], ["O", 0.0535, 0.5183, 0.6529], ["Sn", 0.9977, 0.35, 0.9376], ["O", 0.9546, 0.18, 0.9121], ["O", 0.2538, 0.2552, 0.7505], ["Ti", 0.1101, 0.255, 0.731], ["O", 0.0393, 0.9049, 0.7614], ["Ti", 0.6553, 0.5021, 0.6741], ["N", 0.3188, 0.1751, 0.9559], ["Ti", 0.6311, 0.7472, 0.8207], ["O", 0.1722, 0.8337, 0.6509], ["Ti", 0.0507, 0.0764, 0.842], ["O", 0.0386, 0.2237, 0.8557], ["O", 0.7501, 0.522, 0.8063], ["Ti", 0.4, 0.8129, 0.7789], ["Ti", 0.5314, 0.6676, 0.9428], ["O", 0.6893, 0.3406, 0.9591], ["Ti", 0.5823, 0.0293, 0.8321], ["N", 0.9746, 0.4507, 0.8509], ["Ti", 0.2974, 0.5294, 0.8917], ["O", 0.7893, 0.8844, 0.906], ["O", 0.4936, 0.1233, 0.8508], ["Ti", 0.383, 0.118, 0.8207], ["O", 0.2767, 0.8368, 0.7501], ["O", 0.1584, 0.3184, 0.6485], ["O", 0.5628, 0.9958, 0.7526], ["O", 0.8122, 0.6267, 0.9631], ["Sn", 0.0778, 0.818, 0.8822], ["O", 0.0259, 0.9834, 0.6505], ["O", 0.6549, 0.9016, 0.7042], ["O", 0.5041, 0.0378, 0.6481], ["Ti", 0.5132, 0.793, 0.6776], ["Ti", 0.6076, 0.8727, 0.8895], ["O", 0.6064, 0.5707, 0.7561], ["Ti", 0.1649, 0.6092, 0.8362], ["O", 0.9603, 0.0107, 0.9596], ["O", 0.7901, 0.8027, 0.8024], ["N", 0.3218, 0.1619, 0.6521], ["O", 0.2216, 0.1015, 0.8333], ["O", 0.6716, 0.8243, 0.9599], ["Ti", 0.6049, 0.7092, 0.7322], ["O", 0.4782, 0.4713, 0.6506], ["O", 0.1234, 0.4682, 0.9039], ["Ti", 0.203, 0.7062, 0.6714], ["O", 0.2626, 0.6894, 0.8008], ["Ti", 0.8403, 0.0181, 0.9351], ["O", 0.4622, 0.7034, 0.9063], ["O", 0.6916, 0.6366, 0.7062], ["O", 0.659, 0.008, 0.9178], ["O", 0.7847, 0.2383, 0.7527], ["Ti", 0.2677, 0.5552, 0.7249], ["Sn", 0.9105, 0.2694, 0.7916], ["Ti", 0.7435, 0.5263, 0.7328], ["O", 0.281, 0.5534, 0.854], ["O", 0.7789, 0.6183, 0.6489], ["O", 0.3882, 0.6641, 0.9612], ["O", 0.3288, 0.3913, 0.9059], ["Ti", 0.3467, 0.2006, 0.7251], ["O", 0.1567, 0.6091, 0.7073], ["Ti", 0.3293, 0.0199, 0.9386], ["O", 0.3429, 0.0518, 0.6991], ["Ti", 0.0849, 0.7918, 0.7399], ["O", 0.8238, 0.171, 0.9604], ["O", 0.2228, 0.3994, 0.7002], ["O", 0.679, 0.3965, 0.8625], ["Ti", 0.8453, 0.5265, 0.9388], ["O", 0.4246, 0.6926, 0.7525], ["O", 0.4259, 0.1213, 0.7495], ["O", 0.3755, 0.8391, 0.6937], ["Ti", 0.5074, 0.1663, 0.6718], ["O", 0.9459, 0.2333, 0.7027], ["N", 0.8062, 0.3154, 0.9084], ["Ti", 0.1579, 0.999, 0.6743], ["O", 0.1621, 0.3396, 0.9598], ["O", 0.5223, 0.5649, 0.8118], ["Sn", 0.7626, 0.0907, 0.7234], ["O", 0.1759, 0.1477, 0.7004], ["O", 0.4532, 0.6387, 0.7013], ["Ti", 0.658, 0.1789, 0.9382], ["O", 0.6441, 0.6089, 0.9121], ["N", 0.9851, 0.5076, 0.9578], ["O", 0.478, 0.2757, 0.8008], ["N", 0.7451, 0.1504, 0.8588], ["O", 0.9242, 0.688, 0.9097], ["O", 0.9698, 0.0617, 0.8062], ["N", 0.9747, 0.4726, 0.8207], ["Ti", 0.6048, 0.1879, 0.7689], ["O", 0.7523, 0.4487, 0.6998], ["O", 0.6213, 0.8052, 0.6481], ["O", 0.9239, 0.6276, 0.745]]}, "structure_after_r2scan": {"lattice_angstrom": [[9.567, 5.524, 0.0], [-9.567, 5.524, 0.0], [0.0, 0.0, 45.977]], "sites_fractional": [["Ga", 0.0069, 0.5022, 0.6117], ["Ga", 0.1683, 0.8352, 0.6102], ["Ga", 0.0032, 0.9991, 0.6114], ["Ga", 0.1675, 0.3312, 0.6083], ["Ga", 0.3368, 0.6697, 0.6093], ["Ga", 0.3337, 0.167, 0.6111], ["Ga", 0.5011, 0.4994, 0.6102], ["Ga", 0.6653, 0.8324, 0.6098], ["Ga", 0.5009, 0.0028, 0.6086], ["Ga", 0.6661, 0.3333, 0.6107], ["Ga", 0.8303, 0.6632, 0.6106], ["Ga", 0.8372, 0.1717, 0.6093], ["N", 0.1689, 0.669, 0.5965], ["N", 0.3325, 0.0006, 0.5959], ["N", 0.1667, 0.1645, 0.5957], ["N", 0.3352, 0.5017, 0.5966], ["N", 0.5008, 0.8362, 0.5955], ["N", 0.5004, 0.3333, 0.5958], ["N", 0.6659, 0.6661, 0.596], ["N", 0.8359, 0.0012, 0.5978], ["N", 0.6699, 0.1696, 0.596], ["N", 0.8374, 0.4981, 0.5976], ["N", 0.9982, 0.8297, 0.597], ["N", 0.0047, 0.3379, 0.5953], ["Ga", 0.1665, 0.6668, 0.554], ["Ga", 0.3329, 0.0003, 0.5538], ["Ga", 0.1669, 0.1659, 0.5538], ["Ga", 0.334, 0.5004, 0.5538], ["Ga", 0.5001, 0.8339, 0.5535], ["Ga", 0.4998, 0.333, 0.5539], ["Ga", 0.6664, 0.6663, 0.5538], ["Ga", 0.8341, 0.0002, 0.5545], ["Ga", 0.6672, 0.1676, 0.5537], ["Ga", 0.8341, 0.4994, 0.5546], ["Ga", 0.9996, 0.8327, 0.5543], ["Ga", 0.0008, 0.3347, 0.5535], ["N", 0.0, 0.5, 0.5398], ["N", 0.1667, 0.8333, 0.5398], ["N", 0.0, 0.0, 0.5398], ["N", 0.1667, 0.3333, 0.5398], ["N", 0.3333, 0.6667, 0.5398], ["N", 0.3333, 0.1667, 0.5398], ["N", 0.5, 0.5, 0.5398], ["N", 0.6667, 0.8333, 0.5398], ["N", 0.5, 0.0, 0.5398], ["N", 0.6667, 0.3333, 0.5398], ["N", 0.8333, 0.6667, 0.5398], ["N", 0.8333, 0.1667, 0.5398], ["Ga", 0.0, 0.5, 0.4973], ["Ga", 0.1667, 0.8333, 0.4973], ["Ga", 0.0, 0.0, 0.4973], ["Ga", 0.1667, 0.3333, 0.4973], ["Ga", 0.3333, 0.6667, 0.4973], ["Ga", 0.3333, 0.1667, 0.4973], ["Ga", 0.5, 0.5, 0.4973], ["Ga", 0.6667, 0.8333, 0.4973], ["Ga", 0.5, 0.0, 0.4973], ["Ga", 0.6667, 0.3333, 0.4973], ["Ga", 0.8333, 0.6667, 0.4973], ["Ga", 0.8333, 0.1667, 0.4973], ["N", 0.1667, 0.6667, 0.4834], ["N", 0.3333, 1.0, 0.4834], ["N", 0.1667, 0.1667, 0.4834], ["N", 0.3333, 0.5, 0.4834], ["N", 0.5, 0.8333, 0.4834], ["N", 0.5, 0.3333, 0.4834], ["N", 0.6667, 0.6667, 0.4834], ["N", 0.8333, 1.0, 0.4834], ["N", 0.6667, 0.1667, 0.4834], ["N", 0.8333, 0.5, 0.4834], ["N", 0.0, 0.8333, 0.4834], ["N", 1.0, 0.3333, 0.4834], ["Ga", 0.1667, 0.6667, 0.4408], ["Ga", 0.3333, 1.0, 0.4408], ["Ga", 0.1667, 0.1667, 0.4408], ["Ga", 0.3333, 0.5, 0.4408], ["Ga", 0.5, 0.8333, 0.4408], ["Ga", 0.5, 0.3333, 0.4408], ["Ga", 0.6667, 0.6667, 0.4408], ["Ga", 0.8333, 1.0, 0.4408], ["Ga", 0.6667, 0.1667, 0.4408], ["Ga", 0.8333, 0.5, 0.4408], ["Ga", 0.0, 0.8333, 0.4408], ["Ga", 1.0, 0.3333, 0.4408], ["N", 0.0, 0.5, 0.4269], ["N", 0.1667, 0.8333, 0.4269], ["N", 0.0, 0.0, 0.4269], ["N", 0.1667, 0.3333, 0.4269], ["N", 0.3333, 0.6667, 0.4269], ["N", 0.3333, 0.1667, 0.4269], ["N", 0.5, 0.5, 0.4269], ["N", 0.6667, 0.8333, 0.4269], ["N", 0.5, 0.0, 0.4269], ["N", 0.6667, 0.3333, 0.4269], ["N", 0.8333, 0.6667, 0.4269], ["N", 0.8333, 0.1667, 0.4269], ["Ga", 0.0, 0.5, 0.3843], ["Ga", 0.1667, 0.8333, 0.3843], ["Ga", 0.0, 0.0, 0.3843], ["Ga", 0.1667, 0.3333, 0.3843], ["Ga", 0.3333, 0.6667, 0.3843], ["Ga", 0.3333, 0.1667, 0.3843], ["Ga", 0.5, 0.5, 0.3843], ["Ga", 0.6667, 0.8333, 0.3843], ["Ga", 0.5, 0.0, 0.3843], ["Ga", 0.6667, 0.3333, 0.3843], ["Ga", 0.8333, 0.6667, 0.3843], ["Ga", 0.8333, 0.1667, 0.3843], ["N", 0.1667, 0.6667, 0.3704], ["N", 0.3333, 1.0, 0.3704], ["N", 0.1667, 0.1667, 0.3704], ["N", 0.3333, 0.5, 0.3704], ["N", 0.5, 0.8333, 0.3704], ["N", 0.5, 0.3333, 0.3704], ["N", 0.6667, 0.6667, 0.3704], ["N", 0.8333, 1.0, 0.3704], ["N", 0.6667, 0.1667, 0.3704], ["N", 0.8333, 0.5, 0.3704], ["N", 0.0, 0.8333, 0.3704], ["N", 1.0, 0.3333, 0.3704], ["H", 0.3333, 1.0, 0.3482], ["H", 0.1667, 0.1667, 0.3482], ["H", 0.3333, 0.5, 0.3482], ["H", 0.5, 0.8333, 0.3482], ["H", 0.6667, 0.6667, 0.3482], ["H", 0.6667, 0.1667, 0.3482], ["H", 0.8333, 0.5, 0.3482], ["H", 0.0, 0.8333, 0.3482], ["H", 1.0, 0.3333, 0.3482], ["Ga", 0.9993, 0.5029, 0.9992], ["Ga", 0.1694, 0.836, 0.9996], ["Ga", 0.9959, 0.9991, 0.9986], ["Ga", 0.1636, 0.3323, 0.0013], ["Ga", 0.3361, 0.6659, 0.9994], ["Ga", 0.3306, 0.1647, 0.998], ["Ga", 0.4972, 0.4958, 0.0022], ["Ga", 0.6657, 0.8329, 0.0007], ["Ga", 0.4976, 0.0024, 0.0002], ["Ga", 0.6695, 0.3351, 0.9996], ["Ga", 0.831, 0.6634, 0.0017], ["Ga", 0.831, 0.1654, 0.0013], ["N", 0.1695, 0.6679, 0.0129], ["N", 0.3331, 0.0032, 0.0146], ["N", 0.164, 0.1647, 0.0133], ["N", 0.3308, 0.4975, 0.0148], ["N", 0.4998, 0.8359, 0.0136], ["N", 0.4998, 0.3301, 0.0134], ["N", 0.6636, 0.6647, 0.0144], ["N", 0.8308, 0.9989, 0.0144], ["N", 0.666, 0.1673, 0.0142], ["N", 0.8336, 0.4984, 0.0153], ["N", 0.9995, 0.8337, 0.0128], ["N", 0.9985, 0.3342, 0.0137], ["Ga", 0.1672, 0.6669, 0.0558], ["Ga", 0.3335, 0.001, 0.0564], ["Ga", 0.1666, 0.166, 0.056], ["Ga", 0.3327, 0.4999, 0.0569], ["Ga", 0.4999, 0.834, 0.0562], ["Ga", 0.4999, 0.332, 0.0561], ["Ga", 0.6664, 0.6665, 0.0568], ["Ga", 0.8333, 0.9999, 0.0566], ["Ga", 0.6664, 0.1669, 0.0564], ["Ga", 0.8333, 0.4992, 0.0569], ["Ga", 0.0005, 0.834, 0.0559], ["Ga", 0.9998, 0.3339, 0.0564], ["N", 0.0, 0.5, 0.0704], ["N", 0.1667, 0.8333, 0.0704], ["N", 0.0, 0.0, 0.0704], ["N", 0.1667, 0.3333, 0.0704], ["N", 0.3333, 0.6667, 0.0704], ["N", 0.3333, 0.1667, 0.0704], ["N", 0.5, 0.5, 0.0704], ["N", 0.6667, 0.8333, 0.0704], ["N", 0.5, 0.0, 0.0704], ["N", 0.6667, 0.3333, 0.0704], ["N", 0.8333, 0.6667, 0.0704], ["N", 0.8333, 0.1667, 0.0704], ["Ga", 0.0, 0.5, 0.113], ["Ga", 0.1667, 0.8333, 0.113], ["Ga", 0.0, 0.0, 0.113], ["Ga", 0.1667, 0.3333, 0.113], ["Ga", 0.3333, 0.6667, 0.113], ["Ga", 0.3333, 0.1667, 0.113], ["Ga", 0.5, 0.5, 0.113], ["Ga", 0.6667, 0.8333, 0.113], ["Ga", 0.5, 0.0, 0.113], ["Ga", 0.6667, 0.3333, 0.113], ["Ga", 0.8333, 0.6667, 0.113], ["Ga", 0.8333, 0.1667, 0.113], ["N", 0.1667, 0.6667, 0.1269], ["N", 0.3333, 1.0, 0.1269], ["N", 0.1667, 0.1667, 0.1269], ["N", 0.3333, 0.5, 0.1269], ["N", 0.5, 0.8333, 0.1269], ["N", 0.5, 0.3333, 0.1269], ["N", 0.6667, 0.6667, 0.1269], ["N", 0.8333, 1.0, 0.1269], ["N", 0.6667, 0.1667, 0.1269], ["N", 0.8333, 0.5, 0.1269], ["N", 0.0, 0.8333, 0.1269], ["N", 1.0, 0.3333, 0.1269], ["Ga", 0.1667, 0.6667, 0.1695], ["Ga", 0.3333, 1.0, 0.1695], ["Ga", 0.1667, 0.1667, 0.1695], ["Ga", 0.3333, 0.5, 0.1695], ["Ga", 0.5, 0.8333, 0.1695], ["Ga", 0.5, 0.3333, 0.1695], ["Ga", 0.6667, 0.6667, 0.1695], ["Ga", 0.8333, 1.0, 0.1695], ["Ga", 0.6667, 0.1667, 0.1695], ["Ga", 0.8333, 0.5, 0.1695], ["Ga", 0.0, 0.8333, 0.1695], ["Ga", 1.0, 0.3333, 0.1695], ["N", 0.0, 0.5, 0.1834], ["N", 0.1667, 0.8333, 0.1834], ["N", 0.0, 0.0, 0.1834], ["N", 0.1667, 0.3333, 0.1834], ["N", 0.3333, 0.6667, 0.1834], ["N", 0.3333, 0.1667, 0.1834], ["N", 0.5, 0.5, 0.1834], ["N", 0.6667, 0.8333, 0.1834], ["N", 0.5, 0.0, 0.1834], ["N", 0.6667, 0.3333, 0.1834], ["N", 0.8333, 0.6667, 0.1834], ["N", 0.8333, 0.1667, 0.1834], ["Ga", 0.0, 0.5, 0.226], ["Ga", 0.1667, 0.8333, 0.226], ["Ga", 0.0, 0.0, 0.226], ["Ga", 0.1667, 0.3333, 0.226], ["Ga", 0.3333, 0.6667, 0.226], ["Ga", 0.3333, 0.1667, 0.226], ["Ga", 0.5, 0.5, 0.226], ["Ga", 0.6667, 0.8333, 0.226], ["Ga", 0.5, 0.0, 0.226], ["Ga", 0.6667, 0.3333, 0.226], ["Ga", 0.8333, 0.6667, 0.226], ["Ga", 0.8333, 0.1667, 0.226], ["N", 0.1667, 0.6667, 0.2399], ["N", 0.3333, 1.0, 0.2399], ["N", 0.1667, 0.1667, 0.2399], ["N", 0.3333, 0.5, 0.2399], ["N", 0.5, 0.8333, 0.2399], ["N", 0.5, 0.3333, 0.2399], ["N", 0.6667, 0.6667, 0.2399], ["N", 0.8333, 1.0, 0.2399], ["N", 0.6667, 0.1667, 0.2399], ["N", 0.8333, 0.5, 0.2399], ["N", 0.0, 0.8333, 0.2399], ["N", 1.0, 0.3333, 0.2399], ["H", 0.3333, 1.0, 0.2621], ["H", 0.1667, 0.1667, 0.2621], ["H", 0.3333, 0.5, 0.2621], ["H", 0.5, 0.8333, 0.2621], ["H", 0.6667, 0.6667, 0.2621], ["H", 0.6667, 0.1667, 0.2621], ["H", 0.8333, 0.5, 0.2621], ["H", 0.0, 0.8333, 0.2621], ["H", 1.0, 0.3333, 0.2621], ["N", 0.467, 0.3409, 0.6999], ["Ti", 0.4375, 0.9766, 0.7233], ["O", 0.1495, 0.4177, 0.7494], ["O", 0.5314, 0.1571, 0.9106], ["O", 0.1738, 0.7531, 0.855], ["O", 0.2418, 0.9475, 0.9043], ["O", 0.6981, 0.1821, 0.8031], ["O", 0.0974, 0.8534, 0.7049], ["O", 0.8736, 0.2235, 0.6479], ["O", 0.5252, 0.8998, 0.8621], ["O", 0.5722, 0.8661, 0.8071], ["O", 0.4722, 0.4786, 0.9611], ["O", 0.9455, 0.1012, 0.7477], ["Ti", 0.6587, 0.2396, 0.8791], ["O", 0.7449, 0.8539, 0.7523], ["Ti", 0.9335, 0.2746, 0.8731], ["O", 0.0155, 0.9466, 0.8689], ["O", 0.3399, 0.689, 0.65], ["Ti", 0.8445, 0.5189, 0.8408], ["O", 0.6624, 0.3781, 0.7577], ["O", 0.2081, 0.8715, 0.961], ["Ti", 0.3175, 0.3272, 0.943], ["O", 0.4283, 0.9885, 0.8024], ["O", 0.4989, 0.0347, 0.9604], ["Ti", 0.0214, 0.334, 0.6683], ["Ti", 0.5972, 0.4675, 0.79], ["Ti", 0.3345, 0.3263, 0.6722], ["O", 0.6074, 0.1187, 0.7028], ["O", 0.6338, 0.326, 0.6508], ["O", 0.8846, 0.6823, 0.8575], ["O", 0.6655, 0.7544, 0.8616], ["Ti", 0.7722, 0.708, 0.8906], ["Ti", 0.9096, 0.9381, 0.7749], ["O", 0.0564, 0.5165, 0.6525], ["Sn", 0.9971, 0.3441, 0.9369], ["O", 0.9624, 0.1751, 0.9122], ["O", 0.2551, 0.2466, 0.7507], ["Ti", 0.116, 0.2527, 0.7306], ["O", 0.0462, 0.9038, 0.7633], ["Ti", 0.6597, 0.5052, 0.674], ["N", 0.3197, 0.1694, 0.9558], ["Ti", 0.6348, 0.743, 0.8208], ["O", 0.1765, 0.8333, 0.6514], ["Ti", 0.0657, 0.0823, 0.8416], ["O", 0.0553, 0.2296, 0.8561], ["O", 0.758, 0.5242, 0.8068], ["Ti", 0.4085, 0.8143, 0.7791], ["Ti", 0.5268, 0.6609, 0.9428], ["O", 0.6907, 0.3341, 0.9591], ["Ti", 0.5967, 0.0334, 0.8309], ["N", 0.9823, 0.4499, 0.85], ["Ti", 0.2987, 0.5243, 0.891], ["O", 0.7942, 0.8745, 0.9063], ["O", 0.508, 0.1267, 0.8499], ["Ti", 0.3949, 0.1187, 0.8201], ["O", 0.2854, 0.8401, 0.75], ["O", 0.1617, 0.3185, 0.6487], ["O", 0.5709, 0.9969, 0.7525], ["O", 0.8114, 0.6193, 0.9632], ["Sn", 0.0765, 0.8137, 0.882], ["O", 0.0326, 0.9858, 0.6506], ["O", 0.6556, 0.8963, 0.7054], ["O", 0.5079, 0.0308, 0.648], ["Ti", 0.5163, 0.7909, 0.6776], ["Ti", 0.6107, 0.8628, 0.8893], ["O", 0.6153, 0.5734, 0.7557], ["Ti", 0.1713, 0.6115, 0.8358], ["O", 0.9606, 0.0035, 0.9597], ["O", 0.7942, 0.7983, 0.8032], ["N", 0.33, 0.1622, 0.6524], ["O", 0.2376, 0.1107, 0.8321], ["O", 0.6671, 0.8132, 0.9603], ["Ti", 0.6094, 0.7112, 0.7322], ["O", 0.4833, 0.4717, 0.6505], ["O", 0.1245, 0.4626, 0.9037], ["Ti", 0.2067, 0.7031, 0.6713], ["O", 0.271, 0.6901, 0.8005], ["Ti", 0.847, 0.0157, 0.9339], ["O", 0.4598, 0.6973, 0.9063], ["O", 0.6982, 0.64, 0.7057], ["O", 0.666, 0.0018, 0.918], ["O", 0.7926, 0.2416, 0.7516], ["Ti", 0.2731, 0.5547, 0.7248], ["Sn", 0.9274, 0.2846, 0.7915], ["Ti", 0.7531, 0.5327, 0.7321], ["O", 0.2866, 0.5509, 0.8538], ["O", 0.7845, 0.6202, 0.6489], ["O", 0.3832, 0.658, 0.9612], ["O", 0.3313, 0.3872, 0.9058], ["Ti", 0.3527, 0.1996, 0.725], ["O", 0.161, 0.6085, 0.7071], ["Ti", 0.3285, 0.0115, 0.9389], ["O", 0.352, 0.0544, 0.6989], ["Ti", 0.0934, 0.7963, 0.7407], ["O", 0.8272, 0.1663, 0.9603], ["O", 0.228, 0.3992, 0.7002], ["O", 0.6926, 0.4021, 0.8637], ["Ti", 0.8466, 0.5187, 0.9393], ["O", 0.431, 0.6923, 0.7522], ["O", 0.4381, 0.1244, 0.749], ["O", 0.3801, 0.8377, 0.6935], ["Ti", 0.5131, 0.1619, 0.6709], ["O", 0.9508, 0.231, 0.7025], ["N", 0.8115, 0.3105, 0.9092], ["Ti", 0.165, 0.0006, 0.6742], ["O", 0.1626, 0.3347, 0.9597], ["O", 0.5268, 0.5619, 0.8114], ["Sn", 0.7682, 0.0883, 0.7239], ["O", 0.1844, 0.1505, 0.6998], ["O", 0.4579, 0.6364, 0.7009], ["Ti", 0.6605, 0.1721, 0.9373], ["O", 0.6383, 0.5986, 0.9134], ["N", 0.9864, 0.5009, 0.958], ["O", 0.4965, 0.2738, 0.7995], ["N", 0.758, 0.1554, 0.8578], ["O", 0.9235, 0.6806, 0.9102], ["O", 0.9755, 0.0558, 0.8071], ["N", 0.9845, 0.4852, 0.8193], ["Ti", 0.6166, 0.196, 0.7681], ["O", 0.7568, 0.4505, 0.6992], ["O", 0.629, 0.8095, 0.6484], ["O", 0.9334, 0.63, 0.7444]]}, "definitions": "The barrier for holes is the channel's valence edge less the insulator's, and that for electrons is the insulator's conduction edge less the channel's. By our own rule, the glass's valence edge passes over one filled level for every 20 anions, which in oxides usually puts it 0.2 to 0.7 eV under the highest, and with nitrogen can put it further. Its conduction edge passes over up to as many empty levels that are spread over fewer than ten atoms.", "run_times": ["r²SCAN and HSE06 on the channel's crystal (4 atoms): 11 s on 16 vCPUs (Intel Xeon).", "melt, quench and vibrations of the glass with PET-MAD, 6 runs (107 atoms): 1,695 to 3,002 s each on 4 vCPUs (AMD EPYC).", "r²SCAN relaxation of the glass in the DFT code, 6 runs (107 atoms): 358 to 1,811 s each on 16 vCPUs (Intel Xeon).", "levels of the glass in the DFT code, once with HSE06 and twice with dielectric-dependent PBE0, 6 runs (107 atoms): 450 to 1,489 s each on 16 vCPUs (Intel Xeon).", "melt and quench of the insulator on the channel with PET-MAD, 10 runs (290 atoms): 1,040 to 1,725 s each on 16 vCPUs (AMD EPYC).", "r²SCAN relaxation of the stack in the DFT code, 10 runs (380 atoms): 795 to 1,694 s each on 16 vCPUs (Intel Xeon)."]}